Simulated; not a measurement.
{"property": "capture of carriers at a defect's level", "host": "α-Al₂O₃", "formula": "Al2O3", "space_group": "R-3c", "defect": "Rh on a site of Al", "symbol": "Rh_Al", "level": "(0/-1)", "series": ["Capture at the levels of Rh_Al in α-Al₂O₃", "Capture at the (0/-1) level of Rh_Al in α-Al₂O₃, alone and with a neighbouring defect", "Capture at the (0/-1) level of defects on a site of Al in α-Al₂O₃", "Capture at the (0/-1) level of Rh on a cation's site, in several hosts"], "method": "Every value is calculated by DFT, and not measured, in our plane-wave PAW DFT code. Each is under its method's name: the screened hybrid HSE06; DD-r²SCAN, which is r²SCAN with a share of 1/ε∞ = 0.322 of unscreened exact exchange; the middle-range hybrid HISS; or plain r²SCAN, whose gap is too narrow. The cell has 190 sites, on r²SCAN's lattice, with one mean-value k-point and smooth cutoffs centred on 510 eV (HSE06 and HISS) and 540 eV (DD-r²SCAN and r²SCAN). Each charge's start came from a search of many sites, shapes and spins in r²SCAN and HSE06. HSE06 relaxed those starts. To find two states that a downhill path joins, one charge's structure is then given the other charge and relaxed. Each method relaxed both states at those spins, and followed each along the line through the minima, with closed shells kept unpolarised. Lower electronic states were searched for at both minima's structures, and not at the other points. The points take a looser SCF tolerance than the default, which moved a test's energy by under 0.2 meV. Where the carrier leaves its orbital on the defect, the difference of the two curves is extended as a straight line. Levels have Kumagai and Oba's correction (Phys. Rev. B 89, 195205), and count from that method's own band edges. The ions beyond the cell are added, as a second vibration that a point charge displaces, to the relaxation energies, Huang–Rhys factors, light, barriers and cross-sections. Cross-sections follow Alkauskas, Yan and Van de Walle (Phys. Rev. B 90, 075202), on each method's anharmonic curves. All take HSE06's electron–phonon coupling with the bands within 26 meV of the edge, uncorrected for the cell's charge, and a point charge's Sommerfeld factor at HSE06's harmonic mean mass. That analysis is by our own code. There is no spin–orbit coupling, dispersion term, vibrational entropy or narrowing of the gap by vibrations.", "lab_check": {"result": "This kind missed most of the marks that were set before it was compared with measurements. Only its levels passed. The figures are HSE06's, mostly for Si, Ge and GaN, and no gate oxide or silicon nitride was checked.", "levels": "Passed in HSE06 and DD-r²SCAN, and missed in the other two. 55 of 57 were found, and missed by 0.13 eV on average (10% of the gap), and by up to 0.67. DD-r²SCAN's missed by 0.13, HISS's by 0.18 and r²SCAN's by 0.28. Differences within a host missed by 0.14 eV, which is 90% of their mean size, though those over 0.2 eV had the right sign in 93% of pairs. The only three in oxides (Ga₂O₃ and ZnO) were all about 0.4 eV too shallow (34 to 71% of their depth). HSE06's gaps of GaN and AlN are 8% too narrow, and the other hybrids' 5 to 16% too wide. Oxides' gaps may be further off.", "relaxation_energies": "Missed. 20 were too large by 0.17 eV on average (53% of the measured mean), as an offset and not a factor, and the other hybrids' were larger still. In GaN about 0.07 eV of that comes from how the measured ones are defined. Changes within a host were good to 28%, and those over 0.1 eV had the right sign in 96% of pairs. Ten phonon energies were 37% too low, largely as they leave out the ions beyond the cell.", "light": "Missed. All 16 energies were too low, by 0.45 eV on average (17%; DD-r²SCAN's missed by 12% and HISS's by 11%) and by up to 1.3 in ZnO, though changes over 0.2 eV within a host all had the right sign. Ten widths in GaN were within 11% on average, but their order was unreliable.", "cross_sections": "Missed badly. 30 of 44 got a value. The 16 that release under three times their relaxation energy were off by a median factor of 10, and by up to 10⁵. The other 14 were off by a median factor of about 6,000, and by up to 10¹⁰ or more, nearly all too low, as were all 7 at attractive centres.", "barriers": "Missed. The cross-sections' own had a value for only 11, which missed by 0.02 eV on average, or as much as their size. Of the 16 classical barriers on the curves, 8 were under 0.1 eV, and the rest were 0.12 to 2.3 eV. So a high barrier or a small cross-section here doesn't show that the real capture is slow."}, "known_error": "A random sample, of 69 levels of 25 defects, was repeated in HSE06 in a cell about twice as large, at one k-point. In gaps over 2 eV the levels moved by 0.3% of the gap on average, the relaxation energies by 1.5% of their mean and the barriers by 5% of theirs. In narrower gaps those were 1.3%, 7% and 27%, the last mostly in a few cases. Cross-sections typically moved under twofold, but at worst by over 10⁵ (in Ge). By the later, fuller set of those repeats, about one in nine distances between the minima, and one in seven Huang–Rhys factors, moved by 10% or more. Searching 26 crossings in all coordinates changed their barriers by about 20% of their mean, and lowered 5 by over 0.1 eV. In a small cell, VASP's HSE06 repeated 172 sums of the two relaxation energies to 0.3% of their mean in the wider gaps, and to 0.5% in the narrower. In one more it ended in another electronic state, and was 55% higher. A barrier that rests on an extended curve is rough. Searching 47 defects again, with three times the random moves, found a state that was over 0.1 eV lower at 5 of their 154 stable charges (3%), all in oxides.", "definitions": "Q is the mass-weighted distance along the straight line from the higher charge's minimum (x = 0) to the lower's (x = 1). A charge's relaxation energy is its energy at the other's structure above its own minimum. Its phonon energy is from the cell's curvature along Q about that minimum, and its Huang–Rhys factor counts the phonons in its relaxation. A barrier on the curves is the least classical energy at which the two states meet, with the carrier at its band's edge. Tunnelling or a crossing off the line can make a real activation energy far lower, and a repulsive centre's field adds to it. Marcus's is (released − λ)²/4λ, for the mean relaxation energy λ, where the two are within twofold. A capture is inverted if it releases more than the final charge's relaxation energy. Light's energies are vertical ones, between the level and that band's edge. They're given where they lie in the gap and both charges keep the carrier on the defect, and don't show that it glows. A width is at half height, for a Gaussian. It takes one vibration along the line for all those in the cell, and so is narrower than they would give wherever soft and stiff ones both take part. A cross-section is for direct capture by many phonons alone, into one final structure, and is the coefficient over √(3kT/m), with the density-of-states mass. It leaves out capture through excited or hydrogen-like states, other vibrations, Auger capture and light, so a real one can be far larger. The carrier is taken to be in its band, though many oxides trap holes by themselves. A host's atom between the sites, with an empty site beside it, has sometimes just swung aside by about 1 Å, with its bonds whole. A small v is a vacancy.", "notes_with_values_in_HSE06_unless_they_name_another_method": ["Some of these results are doubtful; see the notes after them."], "band_gap_eV": {"HSE06": 8.11, "DD-r²SCAN": 10.15, "HISS": 9.45, "r²SCAN": 7.15}, "level_above_valence_band_eV": {"HSE06": 5.34, "DD-r²SCAN": 6.15, "HISS": 5.81, "r²SCAN": 4.66}, "distance_between_the_minima_u½Å": {"HSE06": 1.53, "DD-r²SCAN": 1.57, "HISS": 1.56, "r²SCAN": 1.5}, "longest_move_of_an_atom_Å": {"HSE06": 0.19, "DD-r²SCAN": 0.19, "HISS": 0.19, "r²SCAN": 0.18}, "part_of_each_relaxation_energy_from_ions_beyond_the_cell_eV": 0.39, "states": [{"charge": 0, "net_spin_μB": 0, "structure_in_HSE06": "One Rh lies on a 6-fold site of Al, with 6 O at 2.00 Å.", "relaxation_energy_eV": {"HSE06": 1.55, "DD-r²SCAN": 1.64, "HISS": 1.65, "r²SCAN": 1.46}, "phonon_energy_meV": {"HSE06": 68, "DD-r²SCAN": 69, "HISS": 70, "r²SCAN": 67}, "Huang_Rhys_factor": {"HSE06": 21.0, "DD-r²SCAN": 22.0, "HISS": 22.0, "r²SCAN": 20.0}}, {"charge": -1, "net_spin_μB": 1, "relaxation_energy_eV": {"HSE06": 1.61, "DD-r²SCAN": 1.7, "HISS": 1.71, "r²SCAN": 1.51}, "phonon_energy_meV": {"HSE06": 63, "DD-r²SCAN": 64, "HISS": 65, "r²SCAN": 63}, "Huang_Rhys_factor": {"HSE06": 23.0, "DD-r²SCAN": 24.0, "HISS": 24.0, "r²SCAN": 22.0}}], "electron_capture": {"reaction": "Rh_Al(0) + e⁻ → Rh_Al(-1)", "centre": "neutral", "energy_released_eV": {"HSE06": 2.77, "DD-r²SCAN": 4.0, "HISS": 3.63, "r²SCAN": 2.5}, "barrier_rests_on_an_extended_curve_in": "HSE06, DD-r²SCAN, HISS and r²SCAN", "Marcus's_barrier_eV": {"HSE06": 0.22, "DD-r²SCAN": 0.81, "HISS": 0.56, "r²SCAN": 0.17}, "emitted_light_eV": {"HSE06": 1.16, "DD-r²SCAN": 2.3, "HISS": 1.92, "r²SCAN": 0.98}, "its_width_at_0_K_eV": {"HSE06": 0.84, "DD-r²SCAN": 0.81, "r²SCAN": 0.76}, "absorbed_light_that_frees_the_carrier_eV": {"HSE06": 4.33, "DD-r²SCAN": 5.64, "HISS": 5.29, "r²SCAN": 3.96}, "direct_multiphonon_cross_section_at_300_K_cm²": {"HSE06": 8.6e-17, "DD-r²SCAN": 3.2e-21, "HISS": 3.2e-19, "r²SCAN": 1.5e-16}, "its_range_among_the_hybrids_in_decades": 4.4, "in_HSE06": {"coupling_eV_per_u½Å": 0.043, "coupling_taken_at": "Rh_Al(-1)", "Sommerfeld_factor_at_300_K": 1.0, "coefficient_at_300_K_cm³_per_s": 1.6e-09, "cross_section_cm²": {"150 K": 9.2e-17, "450 K": 1.1e-16}, "its_activation_energy_near_300_K_eV": 0.01}}, "hole_capture": {"reaction": "Rh_Al(-1) + h⁺ → Rh_Al(0)", "centre": "attractive", "energy_released_eV": {"HSE06": 5.34, "DD-r²SCAN": 6.15, "HISS": 5.81, "r²SCAN": 4.66}, "barrier_on_the_curves_eV": {"HSE06": "over 2.5", "DD-r²SCAN": "over 2.5", "HISS": "over 2.5"}, "Marcus's_barrier_eV": {"HSE06": 2.23, "DD-r²SCAN": "over 2.5", "HISS": "over 2.5", "r²SCAN": 1.69}, "emitted_light_eV": {"HSE06": 3.79, "DD-r²SCAN": 4.5, "HISS": 4.16, "r²SCAN": 3.19}, "its_width_at_0_K_eV": {"HSE06": 0.78, "DD-r²SCAN": 0.8, "HISS": 0.81, "r²SCAN": 0.76}, "absorbed_light_that_frees_the_carrier_eV": {"HSE06": 6.95, "DD-r²SCAN": 7.85, "HISS": 7.53, "r²SCAN": 6.17}, "doubts_on_the_cross_section": "In HSE06 the capture releases over three times its relaxation energy, where one vibration gives far too little, and other routes usually take over. An attractive centre often captures much faster through its hydrogen-like states.", "direct_multiphonon_cross_section_at_300_K_cm²": {"HSE06": "under 1e-24", "DD-r²SCAN": "under 1e-24", "HISS": "under 1e-24", "r²SCAN": "under 1e-24"}, "in_HSE06": {"coupling_eV_per_u½Å": 0.0084, "coupling_taken_at": "Rh_Al(-1)", "Sommerfeld_factor_at_300_K": 15.0}}, "agreement_between_methods": {"the_level_lies": {"in the gap's upper half": "HSE06, DD-r²SCAN, HISS and r²SCAN"}, "the_lower_barrier_on_the_curves_is": {"the electron's": "HSE06, DD-r²SCAN, HISS and r²SCAN"}, "the_electron's_capture_is": {"inverted": "HSE06, DD-r²SCAN, HISS and r²SCAN"}, "the_hole's_capture_is": {"inverted": "HSE06, DD-r²SCAN, HISS and r²SCAN"}, "range_of_λ_among_the_hybrids_as_percent_of_its_mean": 6}, "atoms_in_HSE06": {"orbital_that_takes_the_carrier": "By Löwdin's projections at x = 0.5 and one k-point, which can make like atoms differ, it has 62% on Rh1 (mostly d), 12% on O3 (mostly p) and 11% on O6 (mostly p), and 0% on the half of the atoms that is furthest from the defect.", "bonds_and_near_distances_that_change_most_Å_from_0_to_-1": ["O3–Rh1 2.003 → 2.212", "O6–Rh1 2.004 → 2.154", "O6–Al4 1.915 → 1.829", "Al1–O3 2.008 → 1.930", "Al3–O3 1.852 → 1.785", "Al2–O7 1.959 → 2.025"], "columns": "atom | place at x = 0, in Å from the defect's middle | move to x = 1, in Å | moments at x = 0 and 1, in μB | Bader charges likewise", "nearest_atoms": ["Rh1 | 0.00 0.00 0.00 | 0.01 0.01 0.05 | 0.00 0.75 | 1.39 1.02", "O1 | 0.78 -1.30 -1.31 | 0.02 -0.01 -0.02 | 0.00 0.01 | -1.53 -1.59", "O2 | -1.52 -0.03 -1.31 | -0.02 0.01 -0.01 | 0.00 0.01 | -1.53 -1.59", "O3 | 0.74 1.33 -1.31 | 0.02 0.11 -0.15 | 0.00 0.09 | -1.53 -1.64", "O4 | -0.78 1.58 0.96 | -0.01 0.05 0.02 | 0.00 0.01 | -1.53 -1.59", "O5 | 1.76 -0.12 0.96 | 0.06 -0.01 0.03 | 0.00 0.01 | -1.53 -1.58", "O6 | -0.98 -1.46 0.96 | -0.10 -0.13 0.04 | 0.00 0.08 | -1.53 -1.64", "Al1 | 0.00 0.00 -2.62 | 0.02 0.03 0.06 | 0.00 0.00 | 2.59 2.59", "Al2 | -0.01 2.77 -0.39 | 0.02 -0.05 -0.03 | 0.00 0.00 | 2.59 2.59", "Al3 | 2.41 1.38 -2.10 | 0.01 0.02 -0.03 | 0.00 0.00 | 2.59 2.58", "Al4 | -2.38 -1.38 2.26 | -0.01 -0.04 0.00 | 0.00 0.00 | 2.59 2.59", "O7 | -0.73 4.04 0.92 | 0.01 0.02 0.00 | 0.00 0.00 | -1.72 -1.72", "O8 | 1.66 2.64 -3.42 | 0.03 0.03 -0.07 | 0.00 0.00 | -1.72 -1.73"]}, "curves_in_HSE06": {"columns": "x | Q in u½Å | the cell's energy in eV above its own minimum, of Rh_Al(0) | of Rh_Al(-1). Brackets mark a point that the curve leaves out, as one charge's electrons are changing their state there or before it, and a dash one that wasn't obtained.", "points": ["-1.28 | -1.96 | 2.625 | –", "-0.97 | -1.48 | 1.422 | –", "-0.65 | -1.00 | 0.618 | –", "-0.34 | -0.51 | 0.155 | (1.893)", "0.00 | 0.00 | 0.000 | 1.219", "0.25 | 0.38 | 0.079 | 0.671", "0.50 | 0.77 | 0.308 | 0.292", "0.75 | 1.15 | 0.671 | 0.071", "1.00 | 1.53 | 1.157 | 0.000", "1.35 | 2.06 | 2.019 | 0.132", "1.74 | 2.67 | 3.237 | 0.589", "2.16 | 3.31 | 4.748 | 1.388", "2.61 | 3.99 | 6.603 | 2.587"]}, "host_crystal": {"primitive_cell_Å": ["-4.7596 0.0000 0.0000", "2.3798 -4.1219 0.0000", "-2.3798 1.3740 4.3321"], "supercell_matrix": [[-2, -3, -1], [0, 2, -1], [3, 0, -1]], "nearest_image_Å": 12.7, "means_over_directions_in_r²SCAN": {"optical_permittivity": 3.1, "static_permittivity": 10.1, "mean_longitudinal_optical_phonon_meV": 108}, "masses_of_one_band_and_valley_in_HSE06": {"electron": {"density_of_states": 0.38, "harmonic_mean": 0.38}, "hole": {"density_of_states": 2.1, "harmonic_mean": 0.9}}}, "notes_on_the_results": {"notes_with_values_in_HSE06_unless_they_name_another_method": ["In HISS the carrier changes its orbital on the defect between the minima. The curves keep to one orbital, so barriers beyond that change are less sure."]}, "run_times": ["HSE06 relaxation and search for lower electronic states in our DFT code, 3 runs (190 atoms): 18 to 30 s each on one H100.", "HSE06 in our DFT code: both charges' relaxations, the points of both curves, and the searches for lower electronic states (190 atoms): 166 s on one H100.", "HSE06 relaxation of the perfect supercell, and band edges in the primitive cell, in our DFT code (190 atoms): 22 s on one H200.", "HSE06 electron–phonon couplings with the band edges in our DFT code (190 atoms): 79 s on one H100.", "DD-r²SCAN in our DFT code: both charges' relaxations, the points of both curves, and the searches for lower electronic states (190 atoms): 244 s on one H100.", "DD-r²SCAN relaxation of the perfect supercell, and band edges in the primitive cell, in our DFT code (190 atoms): 14 s on one H200.", "HISS in our DFT code: both charges' relaxations, the points of both curves, and the searches for lower electronic states (190 atoms): 239 s on one H100.", "HISS relaxation of the perfect supercell, and band edges in the primitive cell, in our DFT code (190 atoms): 28 s on one H200.", "r²SCAN in our DFT code: both charges' relaxations, the points of both curves, and the searches for lower electronic states (190 atoms): 1,586 s on 32 vCPUs (Intel Xeon).", "r²SCAN relaxation of the perfect supercell, and band edges in the primitive cell, in our DFT code (190 atoms): 12 s on 32 vCPUs (AMD EPYC)."]}